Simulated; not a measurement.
{"formula": "Cs3Rh2H9", "space_group": "P6_3/mmc", "property": "electric field gradients and quadrupole couplings", "method": {"name": "r²SCAN", "program": "dft", "known_error": "In our tests on 74 crystals, 83 quadrupole couplings of various elements lay typically 10% from the measured ones, and within 25% four times in five, though small ones can be far off."}, "notes": ["The gradients are for atoms at rest. Vzz is the tensor's principal value of largest size. A coupling is the size of eQVzz/h, for the isotope's tabulated quadrupole moment Q (Stone, IAEA, INDC(NDS)-0833, 2021). A site's number counts its element's sites in the structure's order.", "Our tests had no ²H.", "The remaining notes are on the crystal's structure and ground state.", "The gap in r²SCAN is typically 20 to 30% too narrow, by our tests."], "structure": {"cell": {"a": 6.286, "c": 15.351}, "sites": [["Cs", "2b", 0, 0, 0.25], ["Cs", "4f", "1/3", "2/3", 0.0896], ["Rh", "4f", "1/3", "2/3", 0.6678], ["H", "6h", 0.5429, 0.0858, 0.25], ["H", "12k", 0.2226, 0.4452, 0.6003]], "relaxed_in": "r²SCAN", "starting_structure": "a calculated one from the Alexandria database"}, "values": {"sites": {"Cs1": {"Vzz_1e21_V_per_m2": 12.4, "asymmetry": 0.0, "Vzz_axis": "along c", "isotope": "133Cs", "quadrupole_coupling_size_MHz": 1.03, "highest_NQR_line_MHz": 0.22}, "Cs2": {"Vzz_1e21_V_per_m2": 0.2, "asymmetry": 0.0, "Vzz_axis": "along c", "isotope": "133Cs", "quadrupole_coupling_size_MHz": 0.017, "highest_NQR_line_MHz": 0.004}, "Rh": {"Vzz_1e21_V_per_m2": -5.88, "asymmetry": 0.0}, "H1": {"Vzz_1e21_V_per_m2": -0.52, "asymmetry": 0.3, "isotope": "2H", "quadrupole_coupling_size_MHz": 0.036, "highest_NQR_line_MHz": 0.03}, "H2": {"Vzz_1e21_V_per_m2": 1.33, "asymmetry": 0.01, "isotope": "2H", "quadrupole_coupling_size_MHz": 0.092, "highest_NQR_line_MHz": 0.069}}}, "ground_state": {"method": "r²SCAN", "program": "dft", "energy_above_hull_meV_per_atom": 0, "magnetic_order": "none"}, "run_times": {"this_property": ["r²SCAN single point with electric field gradients (28 atoms, 108 k-points): 28 s on 4 vCPUs (Intel Xeon)."]}}